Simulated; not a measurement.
{"formula": "Ni3PdN", "space_group": "Cmmm", "property": "Bader charges", "method": {"name": "r²SCAN, with Bader's analysis of the density", "program": "our DFT code", "known_error": "In our tests on over 100 crystals, our DFT code's and VASP's mean charges of an element differed by 0.01 e in the median, and by about 0.3 e at most, in perchlorates, where our DFT code's match a calculation with all the electrons."}, "notes": ["A Bader charge is not an oxidation state: in a salt it's usually smaller, and in an alloy it also counts how the atoms share the space.", "Our own script averages the atoms' charges, and gives any maximum of the density on a bond between two like atoms of a non-metal or metalloid to those atoms.", "Electrons between the atoms, as in an electride, count as an atom's unless the density has a maximum there."], "caution": "The crystal's structure or ground state is in some doubt; see the notes after the results.", "values": {"mean_charges_e": {"Ni": 0.51, "Pd": -0.35, "N": -1.17}, "mean_basin_volumes_Å3": {"Ni": 9.9, "Pd": 16.2, "N": 7.6}}, "structure": {"cell": {"a": 5.338, "b": 10.858, "c": 3.694}, "sites": [["Ni", "4e", 0.25, 0.25, 0], ["Ni", "4g", 0.2442, 0, 0], ["Ni", "4j", 0, 0.1251, 0.5], ["Pd", "4j", 0, 0.3744, 0.5], ["N", "4i", 0, 0.1287, 0]], "relaxed_in": "r²SCAN", "starting_structure": "a calculated one from the Alexandria database"}, "ground_state": {"method": "r²SCAN", "program": "our DFT code", "energy_above_hull_meV_per_atom": 42, "magnetic_order": "ferromagnetic"}, "notes_on_the_results": {"notes": ["The remaining notes are on the crystal's structure and ground state.", "The crystal lies 42 meV per atom above another structure of this formula, one built by analogy with a form of Fe₃PdN, in space group Pm-3m.", "DFT often gives a metal weak moments that the real one lacks, so this one's may not be real."]}, "run_times": {"this_property": ["Our DFT code, r²SCAN single point with Bader charges (10 atoms, 960 k-points, spin-polarised): 87 s on 16 vCPUs (Intel Xeon)."]}}